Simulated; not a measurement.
{"material": "amorphous Si₆₂Sr₃₂Al₆ oxide", "nominal_atomic_percent": {"Al": 2.26, "O": 62.26, "Si": 23.4, "Sr": 12.08}, "how_its_cells_were_made": "The learned potential PET-MAD-S 1.6 cooled 6 melts of about 99 atoms (starting temperature 3900 to 4300 K) at 86 to 95 K/ps, with its pressure corrected to DFT's, to 45% of their starting temperature, and then to 300 K in a few ps. VASP, in r²SCAN+rVV10 without spin, then relaxed each glass's atoms and volume at 0 K. Springs kept the hot anions from pairing. So fast a quench leaves more disorder than a real glass has, and the composition may really crystallise or unmix.", "cell": "Number 3 of 6. One cell's values scatter about the glass's.", "atoms_in_the_cell": {"Al": 2, "O": 61, "Si": 23, "Sr": 12}, "structure": {"method": "A learned potential's quench, last relaxed in r²SCAN+rVV10 by our DFT code.", "cubic_cell_side_angstrom": 11.446, "positions_angstrom": {"Al": [[2.11, 7.31, 7.01], [6.71, 2.0, 10.19]], "O": [[7.89, 1.76, 5.98], [6.5, 7.73, 10.44], [9.81, 0.04, 3.03], [8.32, 9.24, 3.49], [1.05, 2.44, 3.93], [3.3, 2.21, 5.4], [3.4, 3.32, 2.98], [3.27, 6.9, 5.71], [2.25, 4.59, 4.89], [7.66, 9.81, 9.33], [2.07, 9.41, 4.48], [6.95, 0.42, 10.9], [9.1, 3.62, 7.34], [4.35, 8.97, 9.68], [9.55, 11.44, 10.1], [6.25, 5.92, 6.78], [2.78, 10.9, 9.24], [5.32, 9.43, 0.77], [7.3, 1.9, 8.58], [4.9, 4.99, 4.75], [5.62, 9.53, 3.76], [3.44, 6.06, 3.08], [0.53, 7.43, 3.61], [3.86, 1.77, 7.91], [7.34, 10.79, 5.29], [7.53, 4.95, 9.49], [5.47, 3.37, 6.64], [1.52, 8.52, 1.32], [7.78, 7.58, 8.03], [6.85, 8.23, 5.62], [4.87, 4.56, 1.3], [10.79, 9.53, 4.66], [7.51, 5.41, 0.64], [8.43, 9.93, 0.43], [6.65, 1.4, 3.61], [9.75, 4.65, 10.8], [9.69, 1.16, 7.71], [3.18, 4.08, 9.12], [7.62, 2.99, 11.32], [2.41, 1.83, 10.11], [1.06, 11.4, 11.4], [7.38, 4.35, 4.97], [11.05, 6.75, 1.19], [5.04, 2.59, 10.16], [10.52, 9.1, 2.12], [0.66, 7.83, 6.21], [2.93, 8.78, 7.58], [4.16, 7.18, 0.1], [11.29, 3.16, 0.88], [10.58, 2.39, 9.89], [8.72, 6.36, 5.95], [10.1, 4.4, 4.67], [8.49, 5.92, 3.24], [1.57, 8.63, 9.81], [0.42, 0.35, 8.9], [1.82, 6.09, 8.25], [9.21, 7.71, 10.16], [2.12, 4.88, 1.24], [5.38, 0.82, 5.94], [1.0, 3.59, 7.51], [0.69, 4.52, 9.99]], "Si": [[10.41, 0.99, 9.14], [0.26, 7.92, 2.07], [11.02, 3.62, 10.84], [3.44, 5.7, 4.68], [7.03, 9.41, 4.51], [2.47, 3.07, 4.29], [8.77, 5.27, 4.67], [7.39, 7.06, 6.57], [6.04, 4.64, 5.83], [6.85, 0.89, 5.11], [1.64, 4.51, 8.59], [2.85, 9.28, 9.13], [4.5, 2.08, 6.47], [8.11, 4.5, 10.91], [3.47, 4.68, 2.02], [0.71, 8.6, 4.81], [8.1, 10.78, 10.56], [3.66, 2.52, 9.34], [7.81, 8.2, 9.54], [8.39, 2.21, 7.46], [9.86, 9.95, 3.38], [1.68, 0.38, 9.99], [5.08, 8.4, 11.01]], "Sr": [[11.03, 9.45, 10.93], [6.76, 11.06, 1.85], [9.64, 5.64, 8.41], [1.77, 6.6, 11.08], [0.29, 1.08, 1.96], [5.31, 5.26, 10.5], [10.99, 2.63, 5.96], [6.85, 3.87, 2.42], [0.05, 4.83, 2.71], [3.68, 8.46, 2.36], [8.54, 7.42, 1.28], [4.01, 9.93, 5.76]]}}, "density": {"method": "The volume that VASP's r²SCAN+rVV10 gave after the learned potential's quench.", "known_error": "It was 4% from the measured density (root mean square) in 45 oxide glasses and dense films.", "g_per_cm3": 3.02}, "thermal_conductivity": {"method": "Calculated by the harmonic theory of Allen and Feldman, in r²SCAN+rVV10 without spin, by our plane-wave PAW DFT code. That relaxed the cell's atoms again at its volume, to 0.003 eV/Å, and found its force constants by perturbation theory, at 500 eV and Γ. They were interpolated to 4×4×4 wavevectors, with the long-ranged forces of the Born charges. A mode's diffusivity sums its couplings to the others by the heat flux, and we gave that sum's delta function a Gaussian's standard deviation of 1.3 meV, which is four spacings of the lower half of the modes. The modes have Bose–Einstein statistics, and the structure is frozen at every temperature. Anharmonicity, the long free paths of sound waves, any electrons' heat and a film's interfaces are left out.", "known_error": "It usually reads low, and it failed its check on films. For about 55 bulk oxide glasses at room temperature, it gave a median 0.8 of the measured value, and 0.65 to 1.1 for eight in ten. About a quarter of those were measured as diffusivities, which we multiplied by our own heat capacities. For 19 oxide and nitride films the median was 0.8 too, but that range was 0.5 to 1.6, and it predicted the changes between one laboratory's films no better than assuming none. In–Zn and In–Ga–Zn oxides read 0.45 to 0.75, and no oxide of Hf or Zr could be checked. Other temperatures are nearly unchecked, and the cold values can be much lower still, as Si₃N₄'s was at 100 K.", "at_300_k_w_per_m_k": 0.625, "along_x_y_and_z_at_300_k_w_per_m_k": [0.714, 0.574, 0.586], "by_temperature_w_per_m_k": {"100 K": 0.367, "150 K": 0.471, "200 K": 0.539, "250 K": 0.588, "300 K": 0.625, "400 K": 0.676, "500 K": 0.708, "600 K": 0.729}}, "dielectric_response": {"method": "Perturbation theory in r²SCAN+rVV10 by our DFT code, on a shifted 2×2×2 mesh, with the ions' part from the harmonic modes at Γ. One soft mode can dominate that part in a cell.", "known_error": "These weren't themselves checked against measurements. In 356 oxide cells both constants were a median 2% above those of a method in VASP, whose static constant erred by about 25% against measured oxides. That one was 1.6 to 1.8 times too high for five of nine films with much La or Zr, and only 0.4 to 0.6 of the four highest measured constants, those of Nb₂O₅, SrTa₂O₆, LaLuO₃ and a bismuth borate.", "electronic_dielectric_constant": 2.43, "static_dielectric_constant": 6.66, "mean_born_charges_e": {"Al": 2.71, "O": -1.71, "Si": 3.06, "Sr": 2.38}}, "run_times": ["r²SCAN+rVV10 relaxation, perturbation theory with a field and Allen–Feldman sums in our DFT code (98 atoms): 597 s on 16 vCPUs (AMD EPYC)."]}